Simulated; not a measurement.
{"material": "amorphous Ge₂₁Sn₉Se₆₅Te₅", "family": "infrared chalcogenide glasses", "design": {"base": "Se", "second": "Ge", "second_percent": 21, "third": "Te", "third_percent": 5, "fourth": "Sn", "fourth_percent": 9}, "nominal_atomic_percent": {"Ge": 21.0, "Se": 65.0, "Sn": 9.0, "Te": 5.0}, "method": "One cell of this glass, which learned potentials quenched from the melt and DFT then relaxed. One cell's values scatter about the glass's. The melts were cooled under a load, which was chosen to bring six trial glasses near their measured densities. So fast a quench leaves more disorder than a real glass has, and the composition may really crystallise or unmix. VASP then calculated the cells in r²SCAN+rVV10 at one k-point, without spin. A cell counts as relaxed if no force is over 0.15 eV/Å. A learned potential proposes how the ions follow a strain or a field, and directions in which it slides are pinned. That can leave one cell's modulus a fifth too high. The moduli are Voigt's averages, an upper bound. Neighbours are counted within 0.4 Å of the sum of their covalent radii but not across four-membered rings, and their means are over the atoms. The mean bond length averages each kind of bond's median. The formation energy is from the elements' crystals and molecules, whose runs had their own cutoff and k-meshes, with no correction. The electrons' responses are plain r²SCAN's. The spectrum is of independent electrons on a finer mesh, with the empty bands raised by HSE06's shift. Tauc's line is fitted where α is 100,000 to 400,000 per cm. The index is at 1550 nm, from that spectrum alone. The index leaves out the defects' absorption, below the Tauc gap or under 0.25 eV in r²SCAN. A nearly gapless cell's index can be a fifth from the others'.", "check_against_measurements": {"summary": "Against measurements on chalcogenide films and glasses, this method's mean error, and its root-mean-square error in a change, were: density 3% low and 4% (32 cases, and 1 with no value); Young's modulus 14% low and 20% (32 cases); index 7% high and 11% (18 cases); dielectric constant κ 4% high and 24% (8 cases, and 2 with no value); Tauc gap 22% low and 29% (27 cases). Over amorphous materials of all sorts, they were 1% high and 2% for 50 bond lengths, and 1% high and 13% for 53 coordination numbers. Between like materials the Tauc gap did no better than predicting no change. There were too few cases to judge dielectric constant κ. No formation energy or thermal conductivity was compared.", "properties": {"density": {"bar": "met", "least_change_taken_as_resolved": "10%"}, "Young's modulus": {"bar": "missed, with an error in a change of 20%, against a bar of 13% and 44% for predicting no change", "least_change_taken_as_resolved": "22%"}, "refractive index": {"bar": "missed, with an error in a change of 11%, against a bar of 3.5% and 22% for predicting no change", "least_change_taken_as_resolved": "13%"}, "mean bond length": {"bar": "missed, with an error in a change of 2.7% among films, against a bar of 2% and 22% for predicting no change", "least_change_taken_as_resolved": "4%"}, "mean coordination number": {"bar": "missed, with an error in a change of 13% (15% among films), against a bar of 10% and 69% for predicting no change", "least_change_taken_as_resolved": "17%"}}, "failed": {"Tauc gap, between like materials": "an error in a change of 29%, against a bar of 9% and 24% for predicting no change"}}, "atoms_in_the_cell": {"Ge": 21, "Se": 65, "Sn": 9, "Te": 5}, "density_g_per_cm3": 4.44, "youngs_modulus_gpa": 16.669, "mean_coordination": 2.58, "mean_bond_length_angstrom": 2.446, "formation_energy_ev_per_atom": -0.192, "bulk_modulus_gpa": 11.271, "shear_modulus_gpa": 6.649, "failures": [], "structure_from_the_learned_potential": {"cubic_cell_side_angstrom": 14.489, "positions_angstrom": {"Ge": [[14.233, 12.308, 6.127], [13.019, 9.065, 1.021], [4.357, 9.333, 4.458], [1.819, 5.134, 11.225], [12.935, 4.531, 5.36], [5.382, 4.514, 6.501], [12.806, 12.311, 2.708], [5.405, 13.94, 9.835], [4.729, 6.634, 12.651], [3.697, 3.415, 4.023], [10.097, 5.154, 7.65], [7.661, 4.55, 9.302], [7.412, 7.67, 13.528], [8.963, 11.415, 9.17], [9.436, 8.834, 6.49], [3.077, 13.536, 12.18], [12.88, 0.112, 11.536], [13.923, 5.965, 14.306], [13.695, 2.974, 10.742], [9.3, 13.689, 1.925], [12.303, 10.204, 8.213]], "Se": [[2.704, 9.841, 5.965], [1.406, 7.327, 10.55], [9.403, 6.086, 9.714], [14.199, 12.615, 11.734], [6.188, 8.431, 5.721], [4.838, 2.366, 7.327], [7.839, 12.993, 7.753], [1.571, 13.146, 10.35], [4.493, 0.855, 11.546], [3.801, 13.776, 8.137], [3.408, 5.281, 5.418], [1.268, 3.419, 9.697], [8.17, 11.226, 11.373], [11.105, 4.309, 3.93], [8.022, 9.542, 4.677], [12.31, 4.299, 7.667], [12.062, 4.527, 0.11], [8.668, 4.872, 1.791], [11.26, 8.21, 2.378], [11.967, 8.498, 9.802], [3.787, 7.67, 2.835], [5.878, 5.852, 8.366], [8.44, 9.195, 8.57], [6.331, 7.912, 11.446], [7.158, 3.382, 11.327], [10.526, 12.395, 3.47], [13.243, 8.037, 13.36], [7.355, 14.277, 3.103], [0.327, 3.052, 5.293], [14.047, 10.917, 4.164], [5.312, 11.248, 3.382], [1.205, 4.652, 13.469], [9.589, 6.557, 5.807], [2.027, 3.141, 2.392], [9.708, 7.602, 13.151], [6.896, 9.399, 0.59], [4.054, 1.431, 5.298], [10.798, 13.683, 12.166], [12.729, 1.242, 9.448], [11.246, 12.048, 9.269], [0.634, 8.614, 2.025], [7.06, 4.491, 4.779], [13.716, 6.759, 5.142], [11.494, 9.848, 6.015], [1.507, 13.805, 5.771], [4.53, 9.887, 9.208], [9.363, 3.475, 12.238], [12.37, 13.77, 6.347], [0.243, 6.313, 2.038], [3.502, 11.37, 1.866], [12.866, 11.378, 0.514], [5.715, 3.673, 2.728], [4.119, 4.706, 11.455], [6.203, 5.764, 14.334], [8.752, 3.188, 7.706], [12.565, 5.03, 11.108], [2.979, 8.048, 13.411], [8.372, 12.567, 0.063], [7.567, 0.294, 9.252], [4.42, 11.702, 12.921], [7.256, 14.428, 13.637], [13.748, 1.883, 12.847], [10.599, 1.078, 1.214], [13.87, 14.408, 2.38], [0.066, 10.887, 8.0]], "Sn": [[13.648, 6.599, 9.356], [5.685, 11.486, 10.74], [9.508, 1.115, 13.254], [6.769, 6.562, 2.887], [4.331, 9.155, 0.782], [10.947, 1.686, 3.99], [13.949, 0.667, 4.866], [10.423, 6.361, 0.81], [4.808, 11.387, 7.044]], "Te": [[0.753, 6.912, 7.15], [4.028, 14.453, 1.183], [8.294, 1.212, 5.003], [1.686, 13.895, 14.326], [3.841, 2.689, 0.619]]}}, "structure_relaxed_by_dft": {"cubic_cell_side_angstrom": 14.625, "positions_angstrom": {"Ge": [[14.351, 12.369, 6.147], [13.181, 9.275, 1.03], [4.366, 9.403, 4.483], [1.793, 5.251, 11.374], [12.987, 4.421, 5.502], [5.471, 4.514, 6.606], [12.938, 12.528, 2.706], [5.53, 14.094, 9.945], [4.787, 6.673, 12.773], [3.817, 3.525, 4.086], [10.201, 5.188, 7.75], [7.769, 4.488, 9.405], [7.471, 7.728, 13.682], [9.035, 11.479, 9.237], [9.495, 8.893, 6.513], [3.143, 13.684, 12.257], [13.006, 0.177, 11.707], [14.039, 6.151, 14.443], [13.753, 3.091, 10.941], [9.323, 13.818, 1.888], [12.344, 10.246, 8.214]], "Se": [[2.77, 9.921, 6.05], [1.359, 7.413, 10.612], [9.482, 6.07, 9.83], [14.382, 12.846, 11.803], [6.209, 8.512, 5.756], [5.011, 2.301, 7.308], [7.898, 13.089, 7.851], [1.623, 13.361, 10.416], [4.599, 0.871, 11.662], [3.953, 13.925, 8.216], [3.478, 5.315, 5.588], [1.207, 3.491, 9.894], [8.249, 11.285, 11.446], [11.071, 4.082, 4.223], [8.079, 9.518, 4.664], [12.437, 4.331, 7.851], [12.178, 4.722, 0.167], [8.807, 5.088, 1.865], [11.387, 8.457, 2.378], [12.01, 8.466, 9.731], [3.753, 7.722, 2.885], [5.94, 5.775, 8.535], [8.475, 9.269, 8.582], [6.396, 7.986, 11.584], [7.266, 3.304, 11.437], [10.642, 12.544, 3.414], [13.364, 8.231, 13.497], [7.419, 14.122, 3.249], [0.338, 3.045, 5.381], [14.125, 11.056, 4.144], [5.274, 11.308, 3.338], [1.19, 4.813, 13.636], [9.716, 6.593, 5.898], [2.191, 3.29, 2.393], [9.776, 7.71, 13.307], [6.93, 9.43, 0.647], [4.094, 1.469, 5.277], [11.016, 13.731, 12.373], [12.784, 1.352, 9.647], [11.333, 12.069, 9.348], [0.662, 8.761, 2.027], [7.176, 4.659, 4.888], [13.642, 6.704, 5.24], [11.521, 9.973, 6.005], [1.619, 13.758, 5.819], [4.669, 10.023, 9.21], [9.473, 3.389, 12.324], [12.598, 13.998, 6.371], [0.133, 6.491, 2.068], [3.502, 11.399, 1.778], [13.084, 11.6, 0.51], [5.904, 3.822, 2.902], [4.098, 4.775, 11.572], [6.268, 5.793, 14.452], [8.863, 3.205, 7.728], [12.681, 5.173, 11.252], [3.031, 8.074, 13.555], [8.453, 12.637, 0.029], [7.713, 0.284, 9.351], [4.469, 11.806, 12.945], [7.327, 14.454, 13.632], [13.795, 1.983, 13.043], [10.469, 1.175, 1.22], [13.99, 0.041, 2.442], [14.612, 10.933, 8.019]], "Sn": [[13.775, 6.621, 9.368], [5.775, 11.621, 10.784], [9.581, 1.006, 13.326], [6.801, 6.696, 2.913], [4.356, 9.162, 0.812], [10.94, 1.402, 4.114], [14.335, 0.613, 4.944], [10.545, 6.562, 0.862], [4.941, 11.549, 7.055]], "Te": [[0.681, 6.983, 7.107], [4.074, 0.011, 1.145], [8.206, 1.313, 4.869], [1.75, 14.028, 14.407], [3.958, 2.721, 0.632]]}}, "run_times": ["melt and quench on a learned NEP in LAMMPS, and an anneal on PET-MAD-S 1.6, 6 runs (100 atoms): 1,240 to 1,311 s each on 4 vCPUs (AMD EPYC).", "r²SCAN+rVV10 relaxation in VASP, 6 runs (100 atoms): 534 to 1,262 s each on 16 vCPUs (AMD EPYC).", "r²SCAN response to a field in VASP, 4 runs (100 atoms): 1,930 to 3,535 s each on 16 vCPUs (AMD EPYC).", "r²SCAN+rVV10 elastic constants in VASP, 6 runs (100 atoms): 931 to 1,303 s each on 16 vCPUs (AMD EPYC).", "HSE06 levels in VASP, 4 runs (100 atoms): 247 to 294 s each on 16 vCPUs (AMD EPYC).", "r²SCAN optical spectrum in VASP, 4 runs (100 atoms): 627 to 743 s each on 16 vCPUs (AMD EPYC).", "r²SCAN+rVV10 force constants in VASP, 3 runs (100 atoms): 628 to 682 s each on 16 vCPUs (AMD EPYC)."]}